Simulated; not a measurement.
{"formula": "CaCu2O4", "space_group": "I4_1/a", "property": "refractive index and optical absorption", "method": {"name": "r²SCAN by independent particles, moved to HSE06's gap, without excitons, local fields, phonons or spin–orbit coupling", "program": "dft", "known_error": "In our test on pyrite, in which so large a shift was set by d levels, this method put the edge of absorption over 1 eV too high."}, "notes": ["The onsets share the error of HSE06's gap. In our one test on a compound with trivalent Cu, Ag or Au, the mixed-valent AgO, HSE06's gap was a few tenths of an eV narrower than the measured one, though it often overstates other metals' gaps between d levels.", "The remaining notes are on the crystal's structure and ground state.", "In our tests on oxides and fluorides of Cu or Ag that is beyond divalent, the gap in r²SCAN was typically 45 to 65% narrower than HSE06's, which may itself be too wide."], "caution": "Some of these results are doubtful; see the notes after them.", "structure": {"origin_choice": 2, "cell": {"a": 5.705, "c": 9.392}, "sites": [["Ca", "4a", 0, 0.25, 0.125], ["Cu", "8d", 0, 0, 0.5], ["O", "16f", 0.1423, 0.0247, 0.3257]], "relaxed_in": "r²SCAN", "starting_structure": "a calculated one from the Materials Project"}, "values": {"refractive_index_at_long_wavelengths": 2.57, "electronic_permittivity": 6.6, "refractive_index_at_589_nm": 2.9, "refractive_index_at_589_nm_by_polarisation": {"across c": 2.64, "along c": 3.37}, "birefringence_at_long_wavelengths": 0.542, "birefringence_at_589_nm": 0.724, "abbe_number": null, "onset_of_direct_absorption_at_1_per_μm_eV": 2.47, "onset_above_band_gap_eV": 0.2, "onset_of_direct_absorption_at_10_per_μm_eV": 2.75, "direct_absorption_at_589_nm_per_μm": 0, "efficiency_of_an_ideal_solar_cell_0.5_μm_thick_by_direct_absorption_percent": 12.5}, "ground_state": {"method": "r²SCAN", "program": "dft", "energy_above_hull_meV_per_atom": 0, "magnetic_order": "none"}, "notes_on_the_results": {"notes": ["The shift to HSE06's gap, of 1.29 eV, is probably set by d or f levels. It would then be false for the other transitions, and this spectrum far from the real one.", "Every transition is moved up by 1.29 eV, which makes the least direct gap 2.31 eV, as in HSE06. The band gap in HSE06 is 2.27 eV, and without phonons nothing is absorbed between the two.", "The transition across r²SCAN's least direct gap, at Γ, is forbidden or nearly so: its Kane energy 2|p|²/m is under 0.01 eV. The first transition at that point whose mean Kane energy is 1 eV or more lies 2.71 eV higher.", "The polarisations' onsets lie close together: their spread, from where one reaches 1 per μm to where all do, is 0.06 eV.", "Up to 9 eV, the mean ε₂, smoothed, has peaks of 14 at 4.3 eV and 2.1 at 6.7 eV.", "The mean index rises by 0.4903 from 656 to 486 nm, for an Abbe number of 3.9, which doesn't count, since the crystal absorbs at or near those wavelengths.", "Sunlight (AM1.5G) offers 9.4 mA/cm² above the band gap of 2.27 eV, of which a film 500 nm thick on a mirror, with no reflection at its front, absorbs 6.9. With only the radiative loss of a perfect absorber with that gap, a film's efficiency would be 12.5%. That is as uncertain as the absorption near the edge.", "The shift exceeds the gap that it corrects, so the strength of the absorption near the edge is uncertain.", "If this gap lies between the filled and the empty d levels of Cu, HSE06 may overstate it, since in pyrite it sets such levels over 1 eV farther apart than GW does (Zhang and Jiang, 2021, Front. Chem. 9, 747972). The onsets would then be too high, and the index too low.", "In hindsight, the test on AgO probably shows no error of HSE06's.", "The remaining notes are on the crystal's structure and ground state.", "Learned potentials relaxed some other structures of this formula and put them higher, and DFT didn't calculate them, so one may still be lower."]}, "run_times": {"this_property": ["HSE06 single point with band energies (14 atoms, 5×5×5 k-mesh, bands at 2 k-points): 63 s on 16 vCPUs (Intel Xeon).", "r²SCAN single point with independent-particle optics, 2 runs (14 atoms, 6×6×6 k-mesh): 15 s (1 k-point for the optics, 28 empty bands) and 2.6 min (47 empty bands) on 4 vCPUs (AMD EPYC).", "Together these used 28 vCPU-minutes."]}}